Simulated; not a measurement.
{"formula": "Zr4PdPt", "space_group": "P4/mcc", "property": "Bader charges", "method": {"name": "r²SCAN, with Bader's analysis of the density", "program": "our DFT code", "known_error": "In our tests on over 100 crystals, our DFT code's and VASP's mean charges of an element differed by 0.01 e in the median, and by about 0.3 e at most, in perchlorates, where our DFT code's match a calculation with all the electrons."}, "notes": ["A Bader charge is not an oxidation state: in a salt it's usually smaller, and in an alloy it also counts how the atoms share the space.", "Our own script averages the atoms' charges, and gives any maximum of the density on a bond between two like atoms of a non-metal or metalloid to those atoms.", "Electrons between the atoms, as in an electride, count as an atom's unless the density has a maximum there.", "The values leave out spin–orbit coupling."], "structure": {"cell": {"a": 6.676, "c": 5.45}, "sites": [["Zr", "8m", 0.1602, 0.3426, 0], ["Pd", "2a", 0, 0, 0.25], ["Pt", "2c", 0.5, 0.5, 0.25]], "relaxed_in": "r²SCAN", "starting_structure": "a calculated one from the Alexandria database"}, "values": {"mean_charges_e": {"Zr": 0.89, "Pd": -1.63, "Pt": -1.95}, "mean_basin_volumes_Å3": {"Zr": 18.6, "Pd": 22.7, "Pt": 24.2}}, "ground_state": {"method": "r²SCAN", "program": "our DFT code", "energy_above_hull_meV_per_atom": 7, "magnetic_order": "none"}, "run_times": {"this_property": ["Our DFT code, r²SCAN single point with Bader charges (12 atoms, 360 k-points): 28 s on 4 vCPUs (AMD EPYC)."]}}